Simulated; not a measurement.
{"material": "amorphous Zr₃₉Ti₃₅Si₂₆ oxide", "nominal_atomic_percent": {"O": 66.67, "Si": 8.67, "Ti": 11.67, "Zr": 13.0}, "how_its_cells_were_made": "The learned potential PET-MAD-S 1.6 cooled 6 melts of about 100 atoms (starting temperature 3700 to 4300 K) at 82 to 96 K/ps, with its pressure corrected to DFT's, to 45% of their starting temperature, and then to 300 K in a few ps. VASP, in r²SCAN+rVV10 without spin, then relaxed each glass's atoms and volume at 0 K. Springs kept the hot anions from pairing. So fast a quench leaves more disorder than a real glass has, and the composition may really crystallise or unmix.", "cell": "Number 3 of 6. One cell's values scatter about the glass's.", "atoms_in_the_cell": {"O": 64, "Si": 8, "Ti": 11, "Zr": 13}, "structure": {"method": "A learned potential's quench, last relaxed in r²SCAN+rVV10 by our DFT code.", "cubic_cell_side_angstrom": 10.739, "positions_angstrom": {"O": [[3.37, 4.32, 10.48], [2.04, 6.76, 3.59], [1.18, 8.64, 8.89], [4.5, 6.62, 9.4], [0.67, 3.81, 7.48], [1.73, 9.91, 4.24], [8.3, 1.95, 10.47], [4.12, 5.73, 1.76], [2.22, 6.5, 7.59], [4.18, 10.11, 6.32], [8.84, 5.82, 10.45], [0.32, 5.49, 5.47], [7.74, 6.26, 3.5], [9.18, 2.62, 6.49], [5.75, 1.0, 2.66], [3.37, 0.42, 1.69], [6.58, 5.85, 1.17], [0.36, 10.27, 6.74], [8.13, 8.54, 0.48], [9.17, 4.59, 1.74], [1.73, 6.4, 10.22], [3.35, 7.62, 5.8], [10.47, 1.7, 8.85], [6.72, 0.23, 9.02], [10.44, 10.42, 2.15], [0.03, 2.26, 1.13], [4.57, 2.66, 5.99], [6.38, 4.69, 4.94], [3.04, 4.99, 5.52], [7.06, 6.94, 9.19], [9.09, 3.86, 8.91], [2.42, 0.25, 8.0], [4.63, 1.8, 8.49], [5.74, 8.81, 8.33], [1.83, 2.12, 5.78], [8.31, 0.02, 6.96], [9.3, 10.09, 4.33], [7.29, 2.24, 4.46], [10.41, 1.85, 3.88], [0.77, 3.92, 10.02], [6.49, 8.49, 5.59], [8.8, 8.18, 7.9], [8.04, 5.35, 6.58], [9.38, 10.38, 9.4], [3.52, 1.19, 4.15], [4.44, 4.34, 7.87], [8.38, 1.11, 2.38], [1.58, 3.8, 3.81], [3.82, 9.76, 10.02], [6.82, 3.33, 2.08], [10.63, 6.38, 8.35], [5.28, 6.83, 4.18], [6.77, 2.86, 7.34], [4.56, 9.58, 3.52], [9.34, 4.26, 4.37], [6.16, 4.19, 10.04], [5.56, 6.54, 6.98], [4.14, 3.93, 3.42], [10.06, 7.13, 2.77], [1.07, 0.1, 10.48], [1.92, 8.66, 1.47], [8.68, 7.43, 5.4], [1.49, 4.81, 1.55], [0.32, 7.95, 5.13]], "Si": [[9.64, 0.54, 3.33], [7.02, 1.94, 2.9], [1.87, 4.86, 10.69], [5.67, 7.22, 8.46], [4.31, 0.35, 3.0], [5.13, 2.92, 7.49], [10.66, 3.34, 8.79], [1.26, 7.04, 8.81]], "Ti": [[4.78, 8.59, 5.03], [1.69, 6.8, 5.45], [3.79, 5.74, 6.95], [4.91, 5.3, 10.67], [2.75, 5.2, 2.92], [6.89, 6.64, 5.33], [2.57, 10.05, 0.52], [3.28, 2.96, 4.79], [7.74, 3.57, 5.68], [0.82, 10.44, 8.59], [9.62, 6.26, 4.41]], "Zr": [[9.86, 0.72, 0.35], [8.75, 6.05, 8.37], [8.41, 6.8, 1.41], [0.76, 8.72, 3.05], [7.95, 3.91, 0.2], [9.34, 9.3, 6.2], [10.65, 3.55, 2.52], [5.85, 5.19, 3.01], [2.31, 0.15, 5.84], [0.16, 3.37, 5.63], [4.62, 10.57, 8.39], [8.27, 1.5, 8.27], [7.72, 9.16, 9.31]]}}, "density": {"method": "The volume that VASP's r²SCAN+rVV10 gave after the learned potential's quench.", "known_error": "It was 4% from the measured density (root mean square) in 45 oxide glasses and dense films.", "g_per_cm3": 3.97}, "thermal_conductivity": {"method": "Calculated by the harmonic theory of Allen and Feldman, in r²SCAN+rVV10 without spin, by our plane-wave PAW DFT code. That relaxed the cell's atoms again at its volume, to 0.003 eV/Å, and found its force constants by perturbation theory, at 500 eV and Γ. They were interpolated to 4×4×4 wavevectors, with the long-ranged forces of the Born charges. A mode's diffusivity sums its couplings to the others by the heat flux, and we gave that sum's delta function a Gaussian's standard deviation of 1.3 meV, which is four spacings of the lower half of the modes. The modes have Bose–Einstein statistics, and the structure is frozen at every temperature. Anharmonicity, the long free paths of sound waves, any electrons' heat and a film's interfaces are left out.", "known_error": "It usually reads low, and it failed its check on films. For about 55 bulk oxide glasses at room temperature, it gave a median 0.8 of the measured value, and 0.65 to 1.1 for eight in ten. About a quarter of those were measured as diffusivities, which we multiplied by our own heat capacities. For 19 oxide and nitride films the median was 0.8 too, but that range was 0.5 to 1.6, and it predicted the changes between one laboratory's films no better than assuming none. In–Zn and In–Ga–Zn oxides read 0.45 to 0.75, and no oxide of Hf or Zr could be checked. Other temperatures are nearly unchecked, and the cold values can be much lower still, as Si₃N₄'s was at 100 K.", "at_300_k_w_per_m_k": 0.975, "along_x_y_and_z_at_300_k_w_per_m_k": [1.03, 0.93, 0.964], "by_temperature_w_per_m_k": {"100 K": 0.476, "150 K": 0.668, "200 K": 0.805, "250 K": 0.904, "300 K": 0.975, "400 K": 1.07, "500 K": 1.12, "600 K": 1.16}}, "dielectric_response": {"method": "Perturbation theory in r²SCAN+rVV10 by our DFT code, on a shifted 2×2×2 mesh, with the ions' part from the harmonic modes at Γ. One soft mode can dominate that part in a cell.", "known_error": "These weren't themselves checked against measurements. In 356 oxide cells both constants were a median 2% above those of a method in VASP, whose static constant erred by about 25% against measured oxides. That one was 1.6 to 1.8 times too high for five of nine films with much La or Zr, and only 0.4 to 0.6 of the four highest measured constants, those of Nb₂O₅, SrTa₂O₆, LaLuO₃ and a bismuth borate.", "electronic_dielectric_constant": 4.07, "static_dielectric_constant": 18.1, "mean_born_charges_e": {"O": -2.32, "Si": 3.82, "Ti": 4.62, "Zr": 5.16}}, "run_times": ["r²SCAN+rVV10 relaxation, perturbation theory with a field and Allen–Feldman sums in our DFT code (96 atoms): 479 s on 16 vCPUs (AMD EPYC)."]}